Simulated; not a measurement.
{"formula": "Ca3CoScO6", "space_group": "R-3c", "property": "Seebeck coefficient against doping and temperature", "of": {"carriers": "electrons"}, "method": {"name": "Boltzmann equation at a constant relaxation time, on r²SCAN+U's bands with spin–orbit coupling", "program": "The DFT code and BoltzTraP2 26.3.1", "known_error": "In our only tests with gaps over 1 eV in r²SCAN, on three oxides and TiCoSb, whose gaps reach 2.2 eV, it fell short of all 14 measured coefficients, typically by a third."}, "notes": ["BoltzTraP2 interpolated the bands from 43 k-points that symmetry leaves distinct, and misses further points near the edges by about 3 meV.", "Each mass is that of one parabolic band with as many electrons and the same conductivity or Seebeck coefficient.", "The values without an axis are for grains of all orientations side by side.", "While one sign of carrier conducts, the coefficient depends on how the relaxation time changes with energy, and not on its length. The second set of values has scattering in proportion to the density of states, which in doped crystals missed measurements by more, nearly always falling short, and sometimes had the wrong sign.", "Doping only moves the Fermi level in the static crystal's bands, which is crude at 10²¹ per cm³. Phonon drag and polarons are left out, and whether the crystal can be so doped or so heated isn't calculated.", "The remaining notes are on the crystal's structure and ground state.", "In a compound of low-spin Fe, Co or Ni without moments, the gap in r²SCAN+U can be too wide as well as too narrow."], "caution": "Some of these results are doubtful; see the notes after them.", "structure": {"cell": {"a": 9.146, "c": 10.512}, "sites": [["Ca", "18e", 0.3683, 0, 0.25], ["Co", "6b", 0, 0, 0], ["Sc", "6a", 0, 0, 0.25], ["O", "36f", 0.0233, 0.178, 0.3881]], "relaxed_in": "r²SCAN+U (U = 2.3 eV on Co)", "starting_structure": "a calculated one from the Materials Project"}, "values": {"net_doping_per_cm3": [1e+18, 1e+19, 1e+20, 1e+21], "seebeck_coefficient_microvolt_per_K": {"300 K": [-841, -642, -444, -246], "600 K": [-880, -681, -482, -283], "900 K": [-891, -692, -494, -294]}, "seebeck_coefficient_with_scattering_by_density_of_states_microvolt_per_K": {"300 K": [-824, -626, -428, -238], "600 K": [-886, -687, -489, -291], "900 K": [-899, -701, -502, -303]}, "seebeck_coefficient_by_axis_microvolt_per_K": {"a": {"300 K": [-835, -636, -438, -241], "600 K": [-875, -677, -478, -278], "900 K": [-887, -688, -490, -290]}, "c": {"300 K": [-854, -656, -457, -258], "600 K": [-888, -690, -491, -291], "900 K": [-898, -700, -501, -301]}}, "conductivity_over_relaxation_time_1e18_per_ohm_m_s": {"300 K": [0.0033, 0.033, 0.33, 3.2], "600 K": [0.0026, 0.026, 0.26, 2.6], "900 K": [0.0022, 0.022, 0.22, 2.1]}, "conductivity_over_relaxation_time_by_axis_1e18_per_ohm_m_s": {"a": {"300 K": [0.0034, 0.034, 0.34, 3.3], "600 K": [0.0026, 0.026, 0.26, 2.6], "900 K": [0.0021, 0.021, 0.21, 2.1]}, "c": {"300 K": [0.0031, 0.031, 0.31, 3.1], "600 K": [0.0027, 0.027, 0.27, 2.7], "900 K": [0.0023, 0.023, 0.23, 2.3]}}, "fermi_level_above_the_conduction_band_bottom_eV": {"300 K": [-0.2, -0.14, -0.08, -0.02], "600 K": [-0.44, -0.32, -0.2, -0.08], "900 K": [-0.69, -0.51, -0.33, -0.15]}, "conductivity_mass_in_electron_masses": {"300 K": [8.5, 8.5, 8.5, 8.8], "600 K": [11, 11, 11, 11], "900 K": [13, 13, 13, 13]}, "seebeck_mass_in_electron_masses": {"300 K": [15, 15, 15, 14], "600 K": [9.9, 9.9, 9.9, 9.6], "900 K": [7.2, 7.2, 7.2, 7.0]}, "highest_power_factor_over_relaxation_time_1e10_W_per_m_K2_s": {"300 K": 20, "600 K": 21, "900 K": 18}, "doping_at_that_power_factor_per_cm3": {"300 K": 1e+21, "600 K": 1e+21, "900 K": 1e+21}, "seebeck_coefficient_at_that_power_factor_microvolt_per_K": {"300 K": -246, "600 K": -283, "900 K": -294}, "gap_of_these_bands_eV": 3.23}, "ground_state": {"method": "r²SCAN+U", "program": "dft", "energy_above_hull_meV_per_atom": 0, "magnetic_order": "none"}, "notes_on_the_results": {"notes": ["The electrons are so heavy that they may hop rather than move in bands, which the calculation assumes.", "The bands have a gap of 3.23 eV, against a gap of 3.24 eV without spin–orbit coupling.", "Within 0.3 eV of their bottom, the conduction bands have minima at the zone-boundary point k = (0.5, 0, 0.5) (3 valleys), at Γ (one valley, 0.02 eV higher) and at Γ (one valley, shared by 2 bands, 0.04 eV higher). Here k is in the reciprocal axes of the conventional cell. Valleys with a barrier of under 15 meV between them count as one.", "The highest power factor is sought among the dopings of 10¹⁷ to 10²¹ per cm³ that give the coefficient the carriers' own sign, and leave the Fermi level within 0.5 eV of the gap. At 300, 600 and 900 K it is still rising at one of those limits."]}, "run_times": {"this_property": ["r²SCAN+U+SOC single point with band energies, 2 runs (22 atoms, 54 k-points): 28 s (bands at 26 k-points) and 34 s (bands at 45 k-points) on 16 vCPUs (AMD EPYC).", "BoltzTraP2, band interpolation and Boltzmann transport (22 atoms, 18 bands, 43 irreducible k-points): 4 s on 4 vCPUs (AMD EPYC).", "BoltzTraP2, band interpolation and search for valleys (22 atoms, 18 bands, 43 irreducible k-points): 3 s on 4 vCPUs (AMD EPYC).", "Together these used 17 vCPU-minutes."]}}